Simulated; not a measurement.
{"layers_of": "F", "formula": "F", "series": "Only the coverage changes.", "face": "δ-Ni₂Si(100)", "about": "Part of a network of reactions for the thermal atomic layer deposition of Ni2Si on itself. The slab was cut from the crystal at rev-vdW-DF2's lattice (a = 5.016, b = 3.715, c = 7.040 Å), and is 6.9 Å thick, with its lowest 44% of atoms held and Ni outermost. In rev-vdW-DF2 it had the lowest surface energy, by only 1 to 3%, of 57 endings of 9 low-index faces that aren't polar, each in its smallest cell, at chemical potentials midway between those of the film's equilibria with its two neighbouring solids. In rev-vdW-DF2's tests of this slab with Cl, CO and an adatom, a finer k-mesh than the energies' moved an energy of adsorption by up to 0.007 eV (0.5%), a wider cell (where the site was the same) by 0.009 eV (0.7%), and more held layers by 0.07 eV (5.0%), where the percentages are of those energies' mean size. The film is taken to be this form of the crystal, though it may grow in another, or be amorphous.", "method": "Plane-wave PAW DFT in our DFT code. rev-vdW-DF2 made the structures and vibrations, from starts that learned potentials proposed, and r²SCAN+rVV10, optB88-vdW and RPBE are single points on those structures. optB88-vdW is close kin to rev-vdW-DF2, so their agreement shows little. RPBE has no dispersion, so it binds large fragments too weakly, to the slab and to each other. A star marks what is adsorbed. Energies are electronic, with no zero-point energy unless they say so. PET-MAD ran with D3 dispersion. The slab is Ni48Si24, with its lowest 32 atoms held, in a cell of 1.05 nm² by 22.5 Å, with a dipole correction. Its k-mesh is 2×2 shifted for structures and 3×3 for energies, which are extrapolated from a Gaussian smearing of 0.2 eV. Each energy had a search for lower electronic states. rev-vdW-DF2's also tested for a magnet, and the other methods have spin only where it found one. Each layer is the lowest that was found with every copy whole and touching the slab, and with no atom of the slab over about 1.8 Å from its site. It has to repeat with the cell, so an order that doesn't fit is missed. Copies may not come within bonding distance, of about 1.25 single bonds, except by metal, Si or B atoms, or as bare P. Nothing here tests a layer against breaking up, or against a compound of the film.", "known_errors": ["Against 9 binding energies of H, O and small molecules on Ru, Rh and Ir, derived from measurements, the mean absolute error was 0.33 eV (29% of the mean size) in rev-vdW-DF2, 0.49 (43%) in r²SCAN+rVV10, 0.33 (29%) in optB88-vdW and 0.29 (25%) in RPBE. In rev-vdW-DF2, all of them were too strong. RPBE's error is mostly that of NH₃ and two alkanes, which it binds too weakly or not at all. In rev-vdW-DF2, 7 differences between them of over 0.2 eV (0.61 on average) were 25% off, and 100% had the right sign. So rev-vdW-DF2 missed our pass mark (0.2 eV and 25%, with differences under 50% off and 85% right in sign). Trends between faces are barely tested. No measured case had a halogen, a precursor or a large ligand, or was on Mo or a compound.", "Against the 7 densest layers seen in vacuum on Ru and Rh, the mean absolute error was 0.10 of a layer (17% of the mean size) in rev-vdW-DF2, 0.14 (23%) in r²SCAN+rVV10, 0.10 (17%) in optB88-vdW and 0.08 (14%) in RPBE. Ours end where one more molecule binds by under 30 kT, partly at assumed temperatures, and Cl's and Br's were 56% and 31% too dense in rev-vdW-DF2, though slow sticking may limit the measured ones. Against 2 measured falls of binding with coverage on Ru, the mean absolute error was 0.18 eV (41% of the mean size) in rev-vdW-DF2, 0.15 (34%) in r²SCAN+rVV10, 0.18 (40%) in optB88-vdW and 0.07 (16%) in RPBE. So rev-vdW-DF2 met our pass mark (20% in the layers, and 0.2 eV and 50% in the falls). No measured case was of a large ligand, or on Mo or a compound.", "For 42 random fragments and faces, a search twice as long from another seed differed by 0.010 eV a copy on average over 216 counts (4% of their mean change with coverage), and 0.24 at worst, where no atom of the slab had moved by over 0.8 Å. Where one had, it was 0.037 eV a copy on average over 69 counts (11% of their mean change with coverage), and 0.23 at worst.", "In 54 random cases with no spin in the narrower cells, VASP's r²SCAN+rVV10 gave the changes in a copy's mean energy with coverage within 0.011 eV of this program's on average (2.4% of their mean size), and 0.05 eV at worst."], "search": "At each count the learned potential PET-MAD began 64 to 96 relaxations, of ordered and random arrangements and of changes to the lowest. Another learned potential also ranked the lowest, with short anneals. DFT relaxed up to 5 of each count, and a lower one may exist.", "reaction": "½ F2(g) → F*", "how_to_read": "A further copy's energy is the mean for those added since the row before. Structures have z from the clean slab's highest atom. Only the last listed copy vibrates, with everything else still, and it needn't be a typical one.", "clean_face_in_rev-vdW-DF2": {"sides_Å": [[10.24, 0.0], [-0.55, 10.22]], "repeats_of_its_smallest_cell": 4, "work_function_eV": 4.95, "highest_atoms_Å": "Ni 7.19 0.84 -2.36; Ni 4.50 3.40 -2.36; Ni 9.34 8.51 -2.36; Ni 1.80 5.95 -2.36; Ni 5.19 6.83 -1.86; Ni 2.49 9.38 -1.86; Ni 7.89 4.27 -1.86; Ni 0.35 1.72 -1.85; Ni 6.86 8.59 -1.33; Ni 4.71 0.92 -1.33; Ni 9.55 6.03 -1.33; Ni 2.01 3.48 -1.33; Si 8.38 10.20 -0.63; Si 6.24 2.53 -0.63; Si 0.85 7.64 -0.63; Si 3.54 5.09 -0.63; Si 4.67 8.98 -0.65; Si 2.52 1.31 -0.65; Si 7.36 6.42 -0.64; Si -0.17 3.87 -0.65; Ni 3.08 7.30 -0.69; Ni 0.39 9.86 -0.69; Ni 5.78 4.75 -0.69; Ni 8.47 2.20 -0.69; Ni 6.74 0.36 0.00; Ni 4.04 2.91 0.00; Ni 8.88 8.02 0.00; Ni 1.34 5.47 0.00"}, "layers": [{"copies": 1, "per_nm²": 1.0, "each_further_copy_eV": {"rev-vdW-DF2": -3.53, "r²SCAN+rVV10": -3.72, "optB88-vdW": -3.6, "RPBE": -3.28, "range": "0.44 eV, 12% of their mean size (0.19 eV without RPBE)", "signs": "agree"}, "in_rev-vdW-DF2": {"copies_by_their_bonds": {"F to 1 Si": 1}, "bonds_to_the_slab_Å": {"F–Si": "1.65"}, "mean_bader_charge_e": -0.86, "work_function_eV": 5.14, "largest_move_of_a_slab_atom_Å": 0.16, "the_last_copy's_wavenumbers_cm-1": "90 120 565", "structure_Å": "F -0.43 3.60 1.13"}}, {"copies": 4, "per_nm²": 3.8, "each_further_copy_eV": {"rev-vdW-DF2": -3.48, "r²SCAN+rVV10": -3.67, "optB88-vdW": -3.54, "RPBE": -3.23, "range": "0.44 eV, 13% of their mean size (0.19 eV without RPBE)", "signs": "agree"}, "mean_of_all_copies_eV": {"rev-vdW-DF2": -3.49, "r²SCAN+rVV10": -3.68, "optB88-vdW": -3.55, "RPBE": -3.24}, "in_rev-vdW-DF2": {"copies_by_their_bonds": {"F to 1 Si": 4}, "bonds_to_the_slab_Å": {"F–Si": "1.65"}, "to_the_nearest_other_copy_Å": "3.71", "mean_bader_charge_e": -0.84, "work_function_eV": 5.76, "largest_move_of_a_slab_atom_Å": 0.22, "the_last_copy's_wavenumbers_cm-1": "92 119 579", "structure_Å": "F 4.46 8.76 1.17; F 9.86 3.65 1.17; F 7.16 6.20 1.17; F 2.31 1.10 1.17"}}, {"copies": 6, "per_nm²": 5.7, "mean_of_all_copies_eV": {"rev-vdW-DF2": -3.46, "r²SCAN+rVV10": -3.63, "optB88-vdW": -3.55, "RPBE": -3.23}, "in_rev-vdW-DF2": {"copies_by_their_bonds": {"F to 1 Si": 6}, "bonds_to_the_slab_Å": {"F–Si": "1.63 to 1.64"}, "to_the_nearest_other_copy_Å": "3.66 to 3.71", "mean_bader_charge_e": -0.84, "work_function_eV": 6.33, "largest_move_of_a_slab_atom_Å": 0.86, "the_last_copy's_wavenumbers_cm-1": "104 118 614", "structure_Å": "F 7.19 6.20 1.13; F 2.35 1.09 1.14; F 4.46 8.79 1.13; F -0.39 3.69 1.14; F 3.68 5.23 1.85; F 9.08 0.13 1.84"}}, {"copies": 8, "per_nm²": 7.6, "mean_of_all_copies_eV": {"rev-vdW-DF2": -3.44, "r²SCAN+rVV10": -3.6, "optB88-vdW": -3.55, "RPBE": -3.19}, "in_rev-vdW-DF2": {"copies_by_their_bonds": {"F to 1 Si": 8}, "bonds_to_the_slab_Å": {"F–Si": "1.62 to 1.63"}, "to_the_nearest_other_copy_Å": "2.99 to 3.95", "mean_bader_charge_e": -0.83, "work_function_eV": 6.75, "largest_move_of_a_slab_atom_Å": 0.94, "the_last_copy's_wavenumbers_cm-1": "106 132 605", "structure_Å": "F 9.77 0.86 1.56; F 4.37 5.96 1.56; F 2.47 1.16 1.12; F 4.52 8.92 1.12; F 6.14 2.43 1.82; F 0.75 7.54 1.82; F -0.33 3.81 1.12; F 7.31 6.27 1.12"}}, {"copies": 10, "per_nm²": 9.6, "mean_of_all_copies_eV": {"rev-vdW-DF2": -3.33, "r²SCAN+rVV10": -3.51, "optB88-vdW": -3.44, "RPBE": -3.06}, "in_rev-vdW-DF2": {"copies_by_their_bonds": {"F to 1 Si": 8, "F to 1 Ni and 1 Si": 2}, "bonds_to_the_slab_Å": {"F–Ni": "2.05 to 2.18", "F–Si": "1.60 to 1.75"}, "to_the_nearest_other_copy_Å": "2.44 to 3.46", "mean_bader_charge_e": -0.83, "work_function_eV": 6.65, "largest_move_of_a_slab_atom_Å": 1.43, "the_last_copy_is_bonded": "F to 1 Si", "the_last_copy's_wavenumbers_cm-1": "112 132 590", "structure_Å": "F 4.99 6.23 1.62; F 4.71 9.14 1.10; F 7.61 6.38 1.07; F 3.07 4.80 1.13; F 7.29 3.24 1.99; F 1.17 7.97 1.47; F 2.37 1.14 1.13; F 9.59 0.90 1.54; F 5.08 2.20 1.67; F -0.13 3.96 1.03"}}, {"copies": 12, "per_nm²": 11.5, "mean_of_all_copies_eV": {"rev-vdW-DF2": -3.28, "r²SCAN+rVV10": -3.48, "optB88-vdW": -3.39, "RPBE": -2.99}, "in_rev-vdW-DF2": {"copies_by_their_bonds": {"F to 1 Si": 10, "F to 1 Ni and 1 Si": 2}, "bonds_to_the_slab_Å": {"F–Ni": "2.22", "F–Si": "1.61 to 1.69"}, "to_the_nearest_other_copy_Å": "2.47 to 2.86", "mean_bader_charge_e": -0.83, "work_function_eV": 6.49, "largest_move_of_a_slab_atom_Å": 1.37, "the_last_copy_is_bonded": "F to 1 Si", "the_last_copy's_wavenumbers_cm-1": "74 231 509", "structure_Å": "F 4.87 9.19 0.95; F 7.59 6.66 0.97; F 5.94 2.01 1.38; F 0.53 7.13 1.37; F 7.50 3.89 1.70; F 2.11 9.00 1.70; F 4.83 6.43 1.70; F 0.03 4.08 0.95; F 2.74 1.54 0.97; F 3.04 4.75 1.37; F -0.01 1.32 1.70; F 8.44 -0.36 1.37"}}, {"copies": 14, "per_nm²": 13.4, "mean_of_all_copies_eV": {"rev-vdW-DF2": -3.18, "r²SCAN+rVV10": -3.38, "optB88-vdW": -3.29, "RPBE": -2.85}, "in_rev-vdW-DF2": {"copies_by_their_bonds": {"F to 1 Si": 7, "F to 1 Ni and 1 Si": 7}, "bonds_to_the_slab_Å": {"F–Ni": "2.02 to 2.13", "F–Si": "1.60 to 1.74"}, "to_the_nearest_other_copy_Å": "2.32 to 2.73", "mean_bader_charge_e": -0.82, "work_function_eV": 6.67, "largest_move_of_a_slab_atom_Å": 1.51, "the_last_copy_is_bonded": "F to 1 Si", "the_last_copy's_wavenumbers_cm-1": "176 233 670", "structure_Å": "F 4.67 8.96 1.04; F 2.07 8.11 1.50; F 6.66 3.73 2.14; F 6.11 1.39 1.65; F 3.05 2.28 1.17; F 8.60 -0.30 1.12; F -0.27 7.54 1.80; F 2.16 0.23 0.54; F 10.87 3.73 0.46; F 0.00 1.44 1.52; F 4.97 6.30 1.58; F 2.89 5.10 1.41; F 7.37 6.84 0.95; F 8.95 4.77 1.51"}}], "denser_layers": "With 15 copies PET-MAD's relaxations left no such layer: one of the slab's atoms left its site (32 starts). DFT didn't try that count. So the last row is where the search ended, and a real layer may saturate before or after it.", "lower_structures": ["In rev-vdW-DF2, with 14 in the cell, a start in which one of the slab's atoms left its site ended 0.92 eV a cell lower, so that layer is at best metastable."], "whether_the_methods_agree_on_further_copies": {"margin_eV": 0.05, "on_each_member's_sign": {"agree": 2, "disagree": 0}, "on_each_pair's_order": {"agree": 0, "disagree": 0, "too_close_to_tell": 1}}, "doubts": ["Some of these results are doubtful; see the notes after them."], "notes_on_the_results": {"doubts": ["With 6, 8, 10, 12, 14 in the cell, atoms of the slab move by up to 1.5 Å, which the listed structures don't show. So those energies include a lifting of atoms or a rebuilding of the face, which wasn't searched for itself. They can lie several eV a cell above the lowest, so no further copy's energy is listed between such a row and the next."]}, "run_times": ["a search for a fragment's layers with the learned potential PET-MAD (88 atoms): 3,140 s on 16 vCPUs (AMD EPYC).", "anneals by molecular dynamics, and relaxations with a learned potential, and not DFT, 7 runs (73 to 86 atoms): 98 to 136 s each on one shared H100.", "relaxations with a learned potential, and not DFT, 7 runs (73 to 86 atoms): 1 to 3 s each on one shared H100.", "rev-vdW-DF2 relaxation of a slab in our DFT code, 31 runs (72 to 86 atoms): 23 to 183 s each on 16 vCPUs (AMD EPYC, Intel Xeon).", "rev-vdW-DF2 single point on a slab in our DFT code, with a search for lower electronic states, 9 runs (72 to 86 atoms): 21 to 1,041 s each on 16 vCPUs (AMD EPYC, Intel Xeon).", "r²SCAN+rVV10 single point on a slab in our DFT code, with a search for lower electronic states, 8 runs (72 to 86 atoms): 89 to 214 s each on 16 vCPUs (AMD EPYC).", "optB88-vdW single point on a slab in our DFT code, with a search for lower electronic states, 8 runs (72 to 86 atoms): 32 to 71 s each on 16 vCPUs (AMD EPYC).", "RPBE single point on a slab in our DFT code, with a search for lower electronic states, 8 runs (72 to 86 atoms): 26 to 63 s each on 16 vCPUs (AMD EPYC, Intel Xeon).", "rev-vdW-DF2 force constants of an adsorbate by finite differences in our DFT code, 7 runs (73 to 86 atoms): 94 to 125 s each on 16 vCPUs (AMD EPYC)."]}